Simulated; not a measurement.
{"material": "amorphous Dy₂Sr₂O₅ on GaN", "family": "amorphous insulators on GaN and silicon carbide", "design": {"channel": "GaN", "host": "Dy", "guest": "Sr", "share": 0.5, "nitrogen": 0}, "what": "one periodic stack of amorphous Dy₂Sr₂O₅ and GaN(0001), with two interfaces", "formula": "Dy22Ga120Sr22H18N120O64", "method": "Quenched from the melt with the learned potential PET-MAD, and partly relaxed in r²SCAN (our DFT code) with the channel's inner planes held. The barriers use this stack's line-up, HSE06 edges for the channel, and dielectric-dependent PBE0 edges for the vibrating glass. The channel is two mirrored halves, whose backs are capped with hydrogen and face each other across a gap.", "check_against_measurements": {"summary": "Barriers for holes were compared with 18 photoemission values from three groups, mostly of simple oxides on GaN. A change of insulator within one group's values was 0.63 eV off, against 1.03 eV for predicting no change, but among the metal oxides alone it was hardly better than predicting no change. Barriers for electrons failed the same check (1.6 eV off, no better than no change), and oxynitrides, the interface's own dipole and the other properties are unchecked.", "properties": {"barrier for holes": {"bar": "missed, with an error in a change of 0.63 eV, where 0.5 was allowed and predicting no change gives 1.03", "least_change_taken_as_resolved": "0.65 eV"}}, "failed": {"barrier for electrons": "an error in a change of 1.63 eV, against a bar of 0.50 and 1.60 for predicting no change"}}, "known_limit": "Against 12 measured cases on GaN and SiC, ten of this method's conduction edges were within about 0.8 eV, as often high as low. MgO's was about 3 eV too low, and that of an oxide of Al and Ti 1.5 eV too high. So a change in the barrier for electrons between insulators was no better than predicting none. Where our DFT code holds a lanthanide's 4f shell in the core, it uses pslibrary's PAW files with an added f projector. That projector was set by agreement with VASP, so a repeat in VASP isn't wholly independent.", "caveats": ["The learned potential treated Dy as Y. DFT has Dy with its 4f shell in the core, so the edges leave out any 4f levels.", "By our own rule, a cell is partly crystallised if its cations' strongest Bragg peak is over half a perfect crystal's. Glassy ones have 0.15 to 0.4 of it, and some lie between.", "The hybrid's gaps of these glasses can miss those of real films by about 2 eV either way. Silica's is 9.9 eV against a measured 8.9 (Afanas'ev and Stesmans, 2000), and MgO's barriers on GaN are 2.3 eV for holes and 0.1 for electrons, against a measured 1.2 and 2.8 (Supardan and colleagues, 2019)."], "quench_ps": 13.8, "partly_crystallised": false, "strongest_bragg_peak_of_the_cations": 0.283, "barriers_ev": {"electrons": 1.259, "holes": 0.48}, "r2scan_gap_at_one_k_point_ev": 1.972, "largest_force_left_ev_angstrom": 0.39, "structure_from_learned_potential": {"lattice_angstrom": [[9.567, 5.524, 0.0], [-9.567, 5.524, 0.0], [0.0, 0.0, 48.85]], "sites_fractional": [["Ga", 0.0004, 0.5135, 0.5728], ["Ga", 0.1728, 0.8335, 0.5754], ["Ga", 0.0004, 0.9893, 0.5758], ["Ga", 0.1634, 0.3363, 0.5761], ["Ga", 0.3385, 0.6614, 0.5757], ["Ga", 0.3341, 0.1678, 0.566], ["Ga", 0.4987, 0.4926, 0.5751], ["Ga", 0.6678, 0.833, 0.5678], ["Ga", 0.5038, 0.002, 0.576], ["Ga", 0.6713, 0.3319, 0.5768], ["Ga", 0.8288, 0.6618, 0.5762], ["Ga", 0.8373, 0.1717, 0.5779], ["N", 0.1778, 0.6713, 0.561], ["N", 0.3362, 0.0009, 0.5608], ["N", 0.1634, 0.1663, 0.5624], ["N", 0.3335, 0.4944, 0.5615], ["N", 0.5003, 0.833, 0.5613], ["N", 0.5048, 0.3314, 0.5604], ["N", 0.6625, 0.6628, 0.5613], ["N", 0.8376, 0.0021, 0.5627], ["N", 0.6705, 0.1655, 0.5622], ["N", 0.8275, 0.499, 0.5605], ["N", 0.001, 0.8253, 0.5615], ["N", 0.9996, 0.3388, 0.5622], ["Ga", 0.1683, 0.6673, 0.5213], ["Ga", 0.3335, 0.9977, 0.5205], ["Ga", 0.1641, 0.1671, 0.5209], ["Ga", 0.3332, 0.4993, 0.5217], ["Ga", 0.4981, 0.833, 0.5209], ["Ga", 0.5035, 0.3352, 0.5204], ["Ga", 0.6666, 0.6646, 0.5208], ["Ga", 0.8355, 0.0028, 0.5213], ["Ga", 0.6677, 0.1671, 0.5223], ["Ga", 0.8321, 0.4997, 0.5212], ["Ga", 1.0, 0.8313, 0.5218], ["Ga", 0.9995, 0.3341, 0.522], ["N", 0.0, 0.5, 0.5081], ["N", 0.1667, 0.8333, 0.5081], ["N", 0.0, 0.0, 0.5081], ["N", 0.1667, 0.3333, 0.5081], ["N", 0.3333, 0.6667, 0.5081], ["N", 0.3333, 0.1667, 0.5081], ["N", 0.5, 0.5, 0.5081], ["N", 0.6667, 0.8333, 0.5081], ["N", 0.5, 0.0, 0.5081], ["N", 0.6667, 0.3333, 0.5081], ["N", 0.8333, 0.6667, 0.5081], ["N", 0.8333, 0.1667, 0.5081], ["Ga", 0.0, 0.5, 0.468], ["Ga", 0.1667, 0.8333, 0.468], ["Ga", 0.0, 0.0, 0.468], ["Ga", 0.1667, 0.3333, 0.468], ["Ga", 0.3333, 0.6667, 0.468], ["Ga", 0.3333, 0.1667, 0.468], ["Ga", 0.5, 0.5, 0.468], ["Ga", 0.6667, 0.8333, 0.468], ["Ga", 0.5, 0.0, 0.468], ["Ga", 0.6667, 0.3333, 0.468], ["Ga", 0.8333, 0.6667, 0.468], ["Ga", 0.8333, 0.1667, 0.468], ["N", 0.1667, 0.6667, 0.4549], ["N", 0.3333, 1.0, 0.4549], ["N", 0.1667, 0.1667, 0.4549], ["N", 0.3333, 0.5, 0.4549], ["N", 0.5, 0.8333, 0.4549], ["N", 0.5, 0.3333, 0.4549], ["N", 0.6667, 0.6667, 0.4549], ["N", 0.8333, 1.0, 0.4549], ["N", 0.6667, 0.1667, 0.4549], ["N", 0.8333, 0.5, 0.4549], ["N", 0.0, 0.8333, 0.4549], ["N", 1.0, 0.3333, 0.4549], ["Ga", 0.1667, 0.6667, 0.4149], ["Ga", 0.3333, 1.0, 0.4149], ["Ga", 0.1667, 0.1667, 0.4149], ["Ga", 0.3333, 0.5, 0.4149], ["Ga", 0.5, 0.8333, 0.4149], ["Ga", 0.5, 0.3333, 0.4149], ["Ga", 0.6667, 0.6667, 0.4149], ["Ga", 0.8333, 1.0, 0.4149], ["Ga", 0.6667, 0.1667, 0.4149], ["Ga", 0.8333, 0.5, 0.4149], ["Ga", 0.0, 0.8333, 0.4149], ["Ga", 1.0, 0.3333, 0.4149], ["N", 0.0, 0.5, 0.4018], ["N", 0.1667, 0.8333, 0.4018], ["N", 0.0, 0.0, 0.4018], ["N", 0.1667, 0.3333, 0.4018], ["N", 0.3333, 0.6667, 0.4018], ["N", 0.3333, 0.1667, 0.4018], ["N", 0.5, 0.5, 0.4018], ["N", 0.6667, 0.8333, 0.4018], ["N", 0.5, 0.0, 0.4018], ["N", 0.6667, 0.3333, 0.4018], ["N", 0.8333, 0.6667, 0.4018], ["N", 0.8333, 0.1667, 0.4018], ["Ga", 0.0, 0.5, 0.3617], ["Ga", 0.1667, 0.8333, 0.3617], ["Ga", 0.0, 0.0, 0.3617], ["Ga", 0.1667, 0.3333, 0.3617], ["Ga", 0.3333, 0.6667, 0.3617], ["Ga", 0.3333, 0.1667, 0.3617], ["Ga", 0.5, 0.5, 0.3617], ["Ga", 0.6667, 0.8333, 0.3617], ["Ga", 0.5, 0.0, 0.3617], ["Ga", 0.6667, 0.3333, 0.3617], ["Ga", 0.8333, 0.6667, 0.3617], ["Ga", 0.8333, 0.1667, 0.3617], ["N", 0.1667, 0.6667, 0.3486], ["N", 0.3333, 1.0, 0.3486], ["N", 0.1667, 0.1667, 0.3486], ["N", 0.3333, 0.5, 0.3486], ["N", 0.5, 0.8333, 0.3486], ["N", 0.5, 0.3333, 0.3486], ["N", 0.6667, 0.6667, 0.3486], ["N", 0.8333, 1.0, 0.3486], ["N", 0.6667, 0.1667, 0.3486], ["N", 0.8333, 0.5, 0.3486], ["N", 0.0, 0.8333, 0.3486], ["N", 1.0, 0.3333, 0.3486], ["H", 0.3333, 1.0, 0.3277], ["H", 0.1667, 0.1667, 0.3277], ["H", 0.3333, 0.5, 0.3277], ["H", 0.5, 0.8333, 0.3277], ["H", 0.6667, 0.6667, 0.3277], ["H", 0.6667, 0.1667, 0.3277], ["H", 0.8333, 0.5, 0.3277], ["H", 0.0, 0.8333, 0.3277], ["H", 1.0, 0.3333, 0.3277], ["Ga", 0.0024, 0.5029, 0.9959], ["Ga", 0.1763, 0.8398, 0.9974], ["Ga", 0.0073, 0.0002, 0.9976], ["Ga", 0.1854, 0.3368, 0.0006], ["Ga", 0.3306, 0.6683, 0.0005], ["Ga", 0.338, 0.1885, 0.002], ["Ga", 0.4916, 0.488, 0.0026], ["Ga", 0.6611, 0.8239, 0.999], ["Ga", 0.5052, 0.0101, 0.0099], ["Ga", 0.6759, 0.3403, 0.999], ["Ga", 0.8414, 0.6759, 0.9999], ["Ga", 0.8288, 0.1507, 0.998], ["N", 0.1646, 0.6688, 0.0125], ["N", 0.3376, 0.0139, 0.0125], ["N", 0.1647, 0.1655, 0.0144], ["N", 0.3363, 0.5078, 0.015], ["N", 0.4994, 0.8377, 0.0134], ["N", 0.5119, 0.3348, 0.0152], ["N", 0.6633, 0.6587, 0.0129], ["N", 0.8342, 0.9889, 0.0124], ["N", 0.6765, 0.1746, 0.0139], ["N", 0.8406, 0.5052, 0.0123], ["N", 0.0117, 0.8396, 0.013], ["N", 0.0047, 0.3301, 0.0084], ["Ga", 0.165, 0.6665, 0.0523], ["Ga", 0.3301, 0.0006, 0.0538], ["Ga", 0.1649, 0.1656, 0.0539], ["Ga", 0.3334, 0.5008, 0.0543], ["Ga", 0.5001, 0.8309, 0.054], ["Ga", 0.5022, 0.3335, 0.0544], ["Ga", 0.667, 0.6657, 0.053], ["Ga", 0.834, 0.9982, 0.0523], ["Ga", 0.6712, 0.1712, 0.0542], ["Ga", 0.8351, 0.5015, 0.0523], ["Ga", 0.0017, 0.8347, 0.0526], ["Ga", 0.0007, 0.3337, 0.0514], ["N", 0.0, 0.5, 0.0663], ["N", 0.1667, 0.8333, 0.0663], ["N", 0.0, 0.0, 0.0663], ["N", 0.1667, 0.3333, 0.0663], ["N", 0.3333, 0.6667, 0.0663], ["N", 0.3333, 0.1667, 0.0663], ["N", 0.5, 0.5, 0.0663], ["N", 0.6667, 0.8333, 0.0663], ["N", 0.5, 0.0, 0.0663], ["N", 0.6667, 0.3333, 0.0663], ["N", 0.8333, 0.6667, 0.0663], ["N", 0.8333, 0.1667, 0.0663], ["Ga", 0.0, 0.5, 0.1063], ["Ga", 0.1667, 0.8333, 0.1063], ["Ga", 0.0, 0.0, 0.1063], ["Ga", 0.1667, 0.3333, 0.1063], ["Ga", 0.3333, 0.6667, 0.1063], ["Ga", 0.3333, 0.1667, 0.1063], ["Ga", 0.5, 0.5, 0.1063], ["Ga", 0.6667, 0.8333, 0.1063], ["Ga", 0.5, 0.0, 0.1063], ["Ga", 0.6667, 0.3333, 0.1063], ["Ga", 0.8333, 0.6667, 0.1063], ["Ga", 0.8333, 0.1667, 0.1063], ["N", 0.1667, 0.6667, 0.1194], ["N", 0.3333, 1.0, 0.1194], ["N", 0.1667, 0.1667, 0.1194], ["N", 0.3333, 0.5, 0.1194], ["N", 0.5, 0.8333, 0.1194], ["N", 0.5, 0.3333, 0.1194], ["N", 0.6667, 0.6667, 0.1194], ["N", 0.8333, 1.0, 0.1194], ["N", 0.6667, 0.1667, 0.1194], ["N", 0.8333, 0.5, 0.1194], ["N", 0.0, 0.8333, 0.1194], ["N", 1.0, 0.3333, 0.1194], ["Ga", 0.1667, 0.6667, 0.1595], ["Ga", 0.3333, 1.0, 0.1595], ["Ga", 0.1667, 0.1667, 0.1595], ["Ga", 0.3333, 0.5, 0.1595], ["Ga", 0.5, 0.8333, 0.1595], ["Ga", 0.5, 0.3333, 0.1595], ["Ga", 0.6667, 0.6667, 0.1595], ["Ga", 0.8333, 1.0, 0.1595], ["Ga", 0.6667, 0.1667, 0.1595], ["Ga", 0.8333, 0.5, 0.1595], ["Ga", 0.0, 0.8333, 0.1595], ["Ga", 1.0, 0.3333, 0.1595], ["N", 0.0, 0.5, 0.1726], ["N", 0.1667, 0.8333, 0.1726], ["N", 0.0, 0.0, 0.1726], ["N", 0.1667, 0.3333, 0.1726], ["N", 0.3333, 0.6667, 0.1726], ["N", 0.3333, 0.1667, 0.1726], ["N", 0.5, 0.5, 0.1726], ["N", 0.6667, 0.8333, 0.1726], ["N", 0.5, 0.0, 0.1726], ["N", 0.6667, 0.3333, 0.1726], ["N", 0.8333, 0.6667, 0.1726], ["N", 0.8333, 0.1667, 0.1726], ["Ga", 0.0, 0.5, 0.2127], ["Ga", 0.1667, 0.8333, 0.2127], ["Ga", 0.0, 0.0, 0.2127], ["Ga", 0.1667, 0.3333, 0.2127], ["Ga", 0.3333, 0.6667, 0.2127], ["Ga", 0.3333, 0.1667, 0.2127], ["Ga", 0.5, 0.5, 0.2127], ["Ga", 0.6667, 0.8333, 0.2127], ["Ga", 0.5, 0.0, 0.2127], ["Ga", 0.6667, 0.3333, 0.2127], ["Ga", 0.8333, 0.6667, 0.2127], ["Ga", 0.8333, 0.1667, 0.2127], ["N", 0.1667, 0.6667, 0.2258], ["N", 0.3333, 1.0, 0.2258], ["N", 0.1667, 0.1667, 0.2258], ["N", 0.3333, 0.5, 0.2258], ["N", 0.5, 0.8333, 0.2258], ["N", 0.5, 0.3333, 0.2258], ["N", 0.6667, 0.6667, 0.2258], ["N", 0.8333, 1.0, 0.2258], ["N", 0.6667, 0.1667, 0.2258], ["N", 0.8333, 0.5, 0.2258], ["N", 0.0, 0.8333, 0.2258], ["N", 1.0, 0.3333, 0.2258], ["H", 0.3333, 1.0, 0.2466], ["H", 0.1667, 0.1667, 0.2466], ["H", 0.3333, 0.5, 0.2466], ["H", 0.5, 0.8333, 0.2466], ["H", 0.6667, 0.6667, 0.2466], ["H", 0.6667, 0.1667, 0.2466], ["H", 0.8333, 0.5, 0.2466], ["H", 0.0, 0.8333, 0.2466], ["H", 1.0, 0.3333, 0.2466], ["O", 0.1412, 0.4579, 0.7984], ["Sr", 0.018, 0.5459, 0.8276], ["Sr", 0.0407, 0.817, 0.8657], ["Sr", 0.4998, 0.9109, 0.9475], ["Dy", 0.1816, 0.1188, 0.6964], ["Dy", 0.8084, 0.5504, 0.9365], ["O", 0.6095, 0.7746, 0.9635], ["Dy", 0.7227, 0.7077, 0.819], ["O", 0.2322, 0.8702, 0.9613], ["O", 0.814, 0.4306, 0.8998], ["O", 0.569, 0.2837, 0.6678], ["Dy", 0.3503, 0.4628, 0.6385], ["Sr", 0.3721, 0.4677, 0.8064], ["O", 0.8799, 0.5252, 0.7878], ["O", 0.1844, 0.9198, 0.774], ["O", 0.1509, 0.3479, 0.614], ["O", 0.1398, 0.7598, 0.9066], ["O", 0.5287, 0.7293, 0.8086], ["O", 0.798, 0.6622, 0.6128], ["O", 0.0425, 0.0275, 0.9605], ["Dy", 0.1549, 0.3727, 0.758], ["O", 0.3501, 0.3437, 0.9754], ["O", 0.604, 0.4938, 0.8001], ["O", 0.3836, 0.5386, 0.7562], ["O", 0.9171, 0.338, 0.673], ["O", 0.9203, 0.6494, 0.728], ["O", 0.4934, 0.9906, 0.6126], ["O", 0.5795, 0.0044, 0.8552], ["O", 0.6717, 0.3482, 0.9616], ["O", 0.8606, 0.19, 0.6153], ["Dy", 0.4355, 0.5109, 0.711], ["O", 0.0077, 0.9614, 0.6119], ["O", 0.8613, 0.6153, 0.667], ["Dy", 0.1773, 0.618, 0.9301], ["O", 0.7586, 0.0801, 0.9642], ["O", 0.0019, 0.5694, 0.6084], ["Dy", 0.3485, 0.1323, 0.7702], ["O", 0.8272, 0.2945, 0.8321], ["O", 0.6292, 0.2893, 0.7627], ["O", 0.5708, 0.1141, 0.9133], ["Sr", 0.6654, 0.1507, 0.6449], ["O", 0.862, 0.1395, 0.8923], ["O", 0.2358, 0.765, 0.8458], ["Dy", 0.5761, 0.2724, 0.7112], ["Sr", 0.3545, 0.5983, 0.868], ["Sr", 0.347, 0.0993, 0.6416], ["O", 0.8958, 0.9415, 0.8277], ["O", 0.3626, 0.1379, 0.7231], ["Sr", 0.3769, 0.9172, 0.8853], ["O", 0.6022, 0.653, 0.8601], ["Sr", 0.4373, 0.9034, 0.8144], ["O", 0.2137, 0.4629, 0.9101], ["Sr", 0.7282, 0.9149, 0.8667], ["O", 0.0494, 0.4617, 0.729], ["O", 0.2303, 0.0702, 0.8977], ["Dy", 0.9469, 0.2334, 0.7092], ["O", 0.6035, 0.4769, 0.722], ["O", 0.214, 0.2202, 0.7836], ["Sr", 0.4736, 0.2478, 0.9294], ["O", 0.8927, 0.7841, 0.9066], ["Sr", 0.8224, 0.2632, 0.9335], ["Dy", 0.1029, 0.9032, 0.9309], ["O", 0.6753, 0.3305, 0.6139], ["Sr", 0.0104, 0.1162, 0.6421], ["Dy", 0.9919, 0.5542, 0.693], ["Sr", 0.8158, 0.9057, 0.9393], ["Dy", 0.6626, 0.4831, 0.6418], ["Dy", 0.6674, 0.3448, 0.8124], ["O", 0.5503, 0.9438, 0.7638], ["O", 0.7654, 0.7556, 0.7715], ["Dy", 0.7129, 0.2138, 0.8727], ["O", 0.4461, 0.9517, 0.6675], ["O", 0.9506, 0.0508, 0.6943], ["Dy", 0.6954, 0.5306, 0.8766], ["O", 0.3153, 0.651, 0.9639], ["O", 0.5716, 0.7413, 0.7176], ["Sr", 0.3447, 0.1888, 0.849], ["O", 0.5995, 0.4917, 0.9188], ["O", 0.2044, 0.8588, 0.6128], ["O", 0.2317, 0.3288, 0.8508], ["O", 0.1536, 0.6145, 0.6608], ["Sr", 0.9932, 0.9732, 0.7786], ["O", 0.1956, 0.3126, 0.7161], ["Sr", 0.4455, 0.5691, 0.9368], ["Dy", 0.0129, 0.4211, 0.6324], ["Sr", 0.0856, 0.6638, 0.7613], ["Dy", 0.7216, 0.1549, 0.7609], ["Sr", 0.7995, 0.7491, 0.6997], ["O", 0.1175, 0.9442, 0.6659], ["Dy", 0.0022, 0.7763, 0.6343], ["O", 0.3639, 0.6485, 0.613], ["O", 0.5194, 0.5511, 0.6682], ["O", 0.4853, 0.4441, 0.6113], ["Sr", 0.5082, 0.9176, 0.7104], ["Sr", 0.1145, 0.2332, 0.8946], ["O", 0.5877, 0.3231, 0.8575], ["Dy", 0.5648, 0.75, 0.7638], ["O", 0.8484, 0.6285, 0.8435], ["O", 0.4565, 0.1463, 0.8094], ["O", 0.2543, 0.2505, 0.6598], ["O", 0.8648, 0.723, 0.9637], ["Dy", 0.3331, 0.797, 0.637], ["O", 0.9846, 0.5047, 0.9578], ["O", 0.7085, 0.1595, 0.7173], ["Dy", 0.7394, 0.543, 0.7593], ["O", 0.4239, 0.7545, 0.909], ["O", 0.9304, 0.1766, 0.7594], ["Sr", 0.012, 0.2273, 0.8215]]}, "structure_after_r2scan": {"lattice_angstrom": [[9.567, 5.524, 0.0], [-9.567, 5.524, 0.0], [0.0, 0.0, 48.85]], "sites_fractional": [["Ga", 0.9983, 0.512, 0.5731], ["Ga", 0.1689, 0.8323, 0.5756], ["Ga", 0.9965, 0.9876, 0.5757], ["Ga", 0.1606, 0.3356, 0.5764], ["Ga", 0.3362, 0.6605, 0.576], ["Ga", 0.3328, 0.1676, 0.5668], ["Ga", 0.4954, 0.4909, 0.5754], ["Ga", 0.6656, 0.8317, 0.5683], ["Ga", 0.5005, 0.9996, 0.5762], ["Ga", 0.6691, 0.3302, 0.5768], ["Ga", 0.8253, 0.6595, 0.5759], ["Ga", 0.8337, 0.1702, 0.5778], ["N", 0.1755, 0.6706, 0.5612], ["N", 0.3333, 0.9999, 0.561], ["N", 0.1614, 0.1653, 0.5627], ["N", 0.331, 0.4935, 0.5616], ["N", 0.4982, 0.8312, 0.5614], ["N", 0.5033, 0.3311, 0.5605], ["N", 0.6593, 0.6613, 0.5612], ["N", 0.8347, 0.0011, 0.5624], ["N", 0.667, 0.1635, 0.5621], ["N", 0.8259, 0.4975, 0.5604], ["N", 0.9979, 0.824, 0.5613], ["N", 0.9972, 0.3377, 0.5621], ["Ga", 0.1682, 0.6673, 0.5216], ["Ga", 0.3333, 0.9978, 0.5208], ["Ga", 0.1639, 0.1671, 0.5213], ["Ga", 0.3328, 0.4993, 0.5219], ["Ga", 0.4979, 0.8329, 0.5212], ["Ga", 0.5033, 0.3351, 0.5207], ["Ga", 0.6662, 0.6645, 0.521], ["Ga", 0.8349, 0.0025, 0.5215], ["Ga", 0.6672, 0.1668, 0.5224], ["Ga", 0.832, 0.4995, 0.5214], ["Ga", 0.9997, 0.8311, 0.5219], ["Ga", 0.9991, 0.3341, 0.5221], ["N", 0.0, 0.5, 0.5081], ["N", 0.1667, 0.8333, 0.5081], ["N", 0.0, 0.0, 0.5081], ["N", 0.1667, 0.3333, 0.5081], ["N", 0.3333, 0.6667, 0.5081], ["N", 0.3333, 0.1667, 0.5081], ["N", 0.5, 0.5, 0.5081], ["N", 0.6667, 0.8333, 0.5081], ["N", 0.5, 0.0, 0.5081], ["N", 0.6667, 0.3333, 0.5081], ["N", 0.8333, 0.6667, 0.5081], ["N", 0.8333, 0.1667, 0.5081], ["Ga", 0.0, 0.5, 0.468], ["Ga", 0.1667, 0.8333, 0.468], ["Ga", 0.0, 0.0, 0.468], ["Ga", 0.1667, 0.3333, 0.468], ["Ga", 0.3333, 0.6667, 0.468], ["Ga", 0.3333, 0.1667, 0.468], ["Ga", 0.5, 0.5, 0.468], ["Ga", 0.6667, 0.8333, 0.468], ["Ga", 0.5, 0.0, 0.468], ["Ga", 0.6667, 0.3333, 0.468], ["Ga", 0.8333, 0.6667, 0.468], ["Ga", 0.8333, 0.1667, 0.468], ["N", 0.1667, 0.6667, 0.4549], ["N", 0.3333, 1.0, 0.4549], ["N", 0.1667, 0.1667, 0.4549], ["N", 0.3333, 0.5, 0.4549], ["N", 0.5, 0.8333, 0.4549], ["N", 0.5, 0.3333, 0.4549], ["N", 0.6667, 0.6667, 0.4549], ["N", 0.8333, 1.0, 0.4549], ["N", 0.6667, 0.1667, 0.4549], ["N", 0.8333, 0.5, 0.4549], ["N", 0.0, 0.8333, 0.4549], ["N", 1.0, 0.3333, 0.4549], ["Ga", 0.1667, 0.6667, 0.4149], ["Ga", 0.3333, 1.0, 0.4149], ["Ga", 0.1667, 0.1667, 0.4149], ["Ga", 0.3333, 0.5, 0.4149], ["Ga", 0.5, 0.8333, 0.4149], ["Ga", 0.5, 0.3333, 0.4149], ["Ga", 0.6667, 0.6667, 0.4149], ["Ga", 0.8333, 1.0, 0.4149], ["Ga", 0.6667, 0.1667, 0.4149], ["Ga", 0.8333, 0.5, 0.4149], ["Ga", 0.0, 0.8333, 0.4149], ["Ga", 1.0, 0.3333, 0.4149], ["N", 0.0, 0.5, 0.4018], ["N", 0.1667, 0.8333, 0.4018], ["N", 0.0, 0.0, 0.4018], ["N", 0.1667, 0.3333, 0.4018], ["N", 0.3333, 0.6667, 0.4018], ["N", 0.3333, 0.1667, 0.4018], ["N", 0.5, 0.5, 0.4018], ["N", 0.6667, 0.8333, 0.4018], ["N", 0.5, 0.0, 0.4018], ["N", 0.6667, 0.3333, 0.4018], ["N", 0.8333, 0.6667, 0.4018], ["N", 0.8333, 0.1667, 0.4018], ["Ga", 0.0, 0.5, 0.3617], ["Ga", 0.1667, 0.8333, 0.3617], ["Ga", 0.0, 0.0, 0.3617], ["Ga", 0.1667, 0.3333, 0.3617], ["Ga", 0.3333, 0.6667, 0.3617], ["Ga", 0.3333, 0.1667, 0.3617], ["Ga", 0.5, 0.5, 0.3617], ["Ga", 0.6667, 0.8333, 0.3617], ["Ga", 0.5, 0.0, 0.3617], ["Ga", 0.6667, 0.3333, 0.3617], ["Ga", 0.8333, 0.6667, 0.3617], ["Ga", 0.8333, 0.1667, 0.3617], ["N", 0.1667, 0.6667, 0.3486], ["N", 0.3333, 1.0, 0.3486], ["N", 0.1667, 0.1667, 0.3486], ["N", 0.3333, 0.5, 0.3486], ["N", 0.5, 0.8333, 0.3486], ["N", 0.5, 0.3333, 0.3486], ["N", 0.6667, 0.6667, 0.3486], ["N", 0.8333, 1.0, 0.3486], ["N", 0.6667, 0.1667, 0.3486], ["N", 0.8333, 0.5, 0.3486], ["N", 0.0, 0.8333, 0.3486], ["N", 1.0, 0.3333, 0.3486], ["H", 0.3333, 1.0, 0.3277], ["H", 0.1667, 0.1667, 0.3277], ["H", 0.3333, 0.5, 0.3277], ["H", 0.5, 0.8333, 0.3277], ["H", 0.6667, 0.6667, 0.3277], ["H", 0.6667, 0.1667, 0.3277], ["H", 0.8333, 0.5, 0.3277], ["H", 0.0, 0.8333, 0.3277], ["H", 1.0, 0.3333, 0.3277], ["Ga", 0.9997, 0.4987, 0.9956], ["Ga", 0.176, 0.8391, 0.9968], ["Ga", 0.0076, 0.0016, 0.9981], ["Ga", 0.1852, 0.3366, 0.9999], ["Ga", 0.3263, 0.6637, 0.0005], ["Ga", 0.3371, 0.1876, 0.0017], ["Ga", 0.4908, 0.4882, 0.0018], ["Ga", 0.6556, 0.8204, 0.9991], ["Ga", 0.5049, 0.0097, 0.0094], ["Ga", 0.6741, 0.3388, 0.9984], ["Ga", 0.8414, 0.6757, 0.9983], ["Ga", 0.8272, 0.15, 0.9977], ["N", 0.1615, 0.667, 0.0123], ["N", 0.3368, 0.0129, 0.0125], ["N", 0.1653, 0.1664, 0.0145], ["N", 0.3359, 0.506, 0.0152], ["N", 0.4956, 0.8355, 0.0134], ["N", 0.5106, 0.3347, 0.0148], ["N", 0.6643, 0.6581, 0.0125], ["N", 0.8314, 0.9871, 0.0123], ["N", 0.6757, 0.1741, 0.0138], ["N", 0.8389, 0.5046, 0.0117], ["N", 0.0101, 0.8381, 0.0124], ["N", 0.0039, 0.3282, 0.0086], ["Ga", 0.1643, 0.6663, 0.0521], ["Ga", 0.3301, 0.0008, 0.0536], ["Ga", 0.165, 0.166, 0.0538], ["Ga", 0.3333, 0.5005, 0.0542], ["Ga", 0.4995, 0.8309, 0.0539], ["Ga", 0.5022, 0.3337, 0.054], ["Ga", 0.6672, 0.6652, 0.0525], ["Ga", 0.8337, 0.998, 0.0521], ["Ga", 0.6711, 0.1712, 0.0539], ["Ga", 0.8349, 0.5017, 0.0518], ["Ga", 0.0013, 0.8341, 0.0521], ["Ga", 0.0009, 0.3333, 0.0511], ["N", 0.0, 0.5, 0.0663], ["N", 0.1667, 0.8333, 0.0663], ["N", 0.0, 0.0, 0.0663], ["N", 0.1667, 0.3333, 0.0663], ["N", 0.3333, 0.6667, 0.0663], ["N", 0.3333, 0.1667, 0.0663], ["N", 0.5, 0.5, 0.0663], ["N", 0.6667, 0.8333, 0.0663], ["N", 0.5, 0.0, 0.0663], ["N", 0.6667, 0.3333, 0.0663], ["N", 0.8333, 0.6667, 0.0663], ["N", 0.8333, 0.1667, 0.0663], ["Ga", 0.0, 0.5, 0.1063], ["Ga", 0.1667, 0.8333, 0.1063], ["Ga", 0.0, 0.0, 0.1063], ["Ga", 0.1667, 0.3333, 0.1063], ["Ga", 0.3333, 0.6667, 0.1063], ["Ga", 0.3333, 0.1667, 0.1063], ["Ga", 0.5, 0.5, 0.1063], ["Ga", 0.6667, 0.8333, 0.1063], ["Ga", 0.5, 0.0, 0.1063], ["Ga", 0.6667, 0.3333, 0.1063], ["Ga", 0.8333, 0.6667, 0.1063], ["Ga", 0.8333, 0.1667, 0.1063], ["N", 0.1667, 0.6667, 0.1194], ["N", 0.3333, 1.0, 0.1194], ["N", 0.1667, 0.1667, 0.1194], ["N", 0.3333, 0.5, 0.1194], ["N", 0.5, 0.8333, 0.1194], ["N", 0.5, 0.3333, 0.1194], ["N", 0.6667, 0.6667, 0.1194], ["N", 0.8333, 1.0, 0.1194], ["N", 0.6667, 0.1667, 0.1194], ["N", 0.8333, 0.5, 0.1194], ["N", 0.0, 0.8333, 0.1194], ["N", 1.0, 0.3333, 0.1194], ["Ga", 0.1667, 0.6667, 0.1595], ["Ga", 0.3333, 1.0, 0.1595], ["Ga", 0.1667, 0.1667, 0.1595], ["Ga", 0.3333, 0.5, 0.1595], ["Ga", 0.5, 0.8333, 0.1595], ["Ga", 0.5, 0.3333, 0.1595], ["Ga", 0.6667, 0.6667, 0.1595], ["Ga", 0.8333, 1.0, 0.1595], ["Ga", 0.6667, 0.1667, 0.1595], ["Ga", 0.8333, 0.5, 0.1595], ["Ga", 0.0, 0.8333, 0.1595], ["Ga", 1.0, 0.3333, 0.1595], ["N", 0.0, 0.5, 0.1726], ["N", 0.1667, 0.8333, 0.1726], ["N", 0.0, 0.0, 0.1726], ["N", 0.1667, 0.3333, 0.1726], ["N", 0.3333, 0.6667, 0.1726], ["N", 0.3333, 0.1667, 0.1726], ["N", 0.5, 0.5, 0.1726], ["N", 0.6667, 0.8333, 0.1726], ["N", 0.5, 0.0, 0.1726], ["N", 0.6667, 0.3333, 0.1726], ["N", 0.8333, 0.6667, 0.1726], ["N", 0.8333, 0.1667, 0.1726], ["Ga", 0.0, 0.5, 0.2127], ["Ga", 0.1667, 0.8333, 0.2127], ["Ga", 0.0, 0.0, 0.2127], ["Ga", 0.1667, 0.3333, 0.2127], ["Ga", 0.3333, 0.6667, 0.2127], ["Ga", 0.3333, 0.1667, 0.2127], ["Ga", 0.5, 0.5, 0.2127], ["Ga", 0.6667, 0.8333, 0.2127], ["Ga", 0.5, 0.0, 0.2127], ["Ga", 0.6667, 0.3333, 0.2127], ["Ga", 0.8333, 0.6667, 0.2127], ["Ga", 0.8333, 0.1667, 0.2127], ["N", 0.1667, 0.6667, 0.2258], ["N", 0.3333, 1.0, 0.2258], ["N", 0.1667, 0.1667, 0.2258], ["N", 0.3333, 0.5, 0.2258], ["N", 0.5, 0.8333, 0.2258], ["N", 0.5, 0.3333, 0.2258], ["N", 0.6667, 0.6667, 0.2258], ["N", 0.8333, 1.0, 0.2258], ["N", 0.6667, 0.1667, 0.2258], ["N", 0.8333, 0.5, 0.2258], ["N", 0.0, 0.8333, 0.2258], ["N", 1.0, 0.3333, 0.2258], ["H", 0.3333, 1.0, 0.2466], ["H", 0.1667, 0.1667, 0.2466], ["H", 0.3333, 0.5, 0.2466], ["H", 0.5, 0.8333, 0.2466], ["H", 0.6667, 0.6667, 0.2466], ["H", 0.6667, 0.1667, 0.2466], ["H", 0.8333, 0.5, 0.2466], ["H", 0.0, 0.8333, 0.2466], ["H", 1.0, 0.3333, 0.2466], ["O", 0.102, 0.4268, 0.8002], ["Sr", 0.9788, 0.5198, 0.8265], ["Sr", 0.0122, 0.7893, 0.8663], ["Sr", 0.4821, 0.8967, 0.9478], ["Dy", 0.1531, 0.1072, 0.6967], ["Dy", 0.8062, 0.5333, 0.9357], ["O", 0.5953, 0.7626, 0.9641], ["Dy", 0.684, 0.6865, 0.8194], ["O", 0.2342, 0.8731, 0.9608], ["O", 0.7795, 0.4051, 0.8984], ["O", 0.556, 0.2773, 0.668], ["Dy", 0.3437, 0.4622, 0.6392], ["Sr", 0.3337, 0.4379, 0.8064], ["O", 0.8433, 0.5056, 0.7878], ["O", 0.1369, 0.9001, 0.7702], ["O", 0.1439, 0.3458, 0.6141], ["O", 0.0682, 0.7152, 0.9104], ["O", 0.4866, 0.6975, 0.8087], ["O", 0.787, 0.6538, 0.6121], ["O", 0.0399, 0.027, 0.9612], ["Dy", 0.1151, 0.3506, 0.7588], ["O", 0.3479, 0.3451, 0.9748], ["O", 0.5684, 0.4706, 0.8012], ["O", 0.3437, 0.5129, 0.7563], ["O", 0.8924, 0.3292, 0.6728], ["O", 0.8699, 0.6119, 0.7269], ["O", 0.4838, 0.9812, 0.6126], ["O", 0.5589, 0.9773, 0.8561], ["O", 0.6663, 0.3393, 0.961], ["O", 0.8515, 0.1866, 0.6151], ["Dy", 0.3883, 0.485, 0.7115], ["O", 0.9913, 0.954, 0.6116], ["O", 0.8453, 0.6079, 0.666], ["Dy", 0.1632, 0.603, 0.9298], ["O", 0.7538, 0.0767, 0.9642], ["O", 0.9976, 0.565, 0.6086], ["Dy", 0.3077, 0.1074, 0.7691], ["O", 0.7886, 0.2704, 0.8297], ["O", 0.5952, 0.2706, 0.7623], ["O", 0.5629, 0.0936, 0.9133], ["Sr", 0.6532, 0.1418, 0.6459], ["O", 0.8552, 0.1463, 0.887], ["O", 0.2104, 0.747, 0.8479], ["Dy", 0.5484, 0.2588, 0.7118], ["Sr", 0.3289, 0.5844, 0.8673], ["Sr", 0.3353, 0.0969, 0.6436], ["O", 0.8578, 0.9195, 0.8264], ["O", 0.3343, 0.1196, 0.7222], ["Sr", 0.3607, 0.9078, 0.8854], ["O", 0.5728, 0.6335, 0.8615], ["Sr", 0.415, 0.8807, 0.8154], ["O", 0.1929, 0.4421, 0.9105], ["Sr", 0.7282, 0.8992, 0.8696], ["O", 0.0199, 0.4465, 0.7291], ["O", 0.2411, 0.0573, 0.8992], ["Dy", 0.9143, 0.217, 0.7095], ["O", 0.5583, 0.4558, 0.7229], ["O", 0.1774, 0.1962, 0.7827], ["Sr", 0.4726, 0.2372, 0.9271], ["O", 0.9111, 0.8668, 0.9023], ["Sr", 0.8134, 0.248, 0.9308], ["Dy", 0.0937, 0.9022, 0.9305], ["O", 0.6694, 0.3248, 0.6137], ["Sr", 0.9985, 0.1122, 0.642], ["Dy", 0.9647, 0.5374, 0.6926], ["Sr", 0.8093, 0.9016, 0.942], ["Dy", 0.6505, 0.4729, 0.6415], ["Dy", 0.6268, 0.3158, 0.811], ["O", 0.5188, 0.9229, 0.7642], ["O", 0.7224, 0.7306, 0.7715], ["Dy", 0.6891, 0.1907, 0.8708], ["O", 0.4273, 0.9459, 0.6673], ["O", 0.928, 0.0481, 0.6913], ["Dy", 0.6554, 0.4952, 0.8751], ["O", 0.2995, 0.6348, 0.9643], ["O", 0.5179, 0.7149, 0.7175], ["Sr", 0.3079, 0.1549, 0.8478], ["O", 0.5998, 0.4938, 0.9192], ["O", 0.1921, 0.8553, 0.613], ["O", 0.2045, 0.3014, 0.8514], ["O", 0.1384, 0.6041, 0.6613], ["Sr", 0.9489, 0.9547, 0.7768], ["O", 0.1597, 0.2931, 0.7171], ["Sr", 0.4315, 0.5557, 0.9362], ["Dy", 0.0009, 0.4138, 0.6331], ["Sr", 0.0423, 0.6458, 0.7599], ["Dy", 0.6878, 0.1341, 0.761], ["Sr", 0.7341, 0.7001, 0.6986], ["O", 0.1064, 0.9454, 0.6647], ["Dy", 0.9886, 0.773, 0.6346], ["O", 0.3584, 0.647, 0.6132], ["O", 0.5141, 0.5463, 0.6686], ["O", 0.472, 0.4353, 0.6113], ["Sr", 0.4649, 0.8998, 0.7113], ["Sr", 0.0964, 0.2086, 0.8955], ["O", 0.5493, 0.2895, 0.857], ["Dy", 0.5234, 0.7238, 0.7636], ["O", 0.8146, 0.6086, 0.8446], ["O", 0.4181, 0.1164, 0.808], ["O", 0.2436, 0.2545, 0.6621], ["O", 0.8648, 0.7172, 0.9614], ["Dy", 0.3173, 0.7902, 0.637], ["O", 0.9727, 0.4868, 0.9579], ["O", 0.6744, 0.1411, 0.7177], ["Dy", 0.6982, 0.5199, 0.7599], ["O", 0.3832, 0.7361, 0.91], ["O", 0.8943, 0.1536, 0.7569], ["Sr", 0.9761, 0.2015, 0.8247]]}, "definitions": "The barrier for holes is the channel's valence edge less the insulator's, and that for electrons is the insulator's conduction edge less the channel's. By our own rule, the glass's valence edge passes over one filled level for every 20 anions, which in oxides usually puts it 0.2 to 0.7 eV under the highest, and with nitrogen can put it further. Its conduction edge passes over up to as many empty levels that are spread over fewer than ten atoms.", "run_times": ["r²SCAN and HSE06 on the channel's crystal in our DFT code (4 atoms): 11 s on 16 vCPUs (Intel Xeon).", "melt, quench and vibrations of the glass with PET-MAD, 6 runs (99 atoms): 1,717 to 1,892 s each on 4 vCPUs (AMD EPYC).", "r²SCAN relaxation of the glass in our DFT code, 6 runs (99 atoms): 137 to 1,111 s each on 16 vCPUs (AMD EPYC, Intel Xeon).", "levels of the glass in our DFT code, once with HSE06 and twice with dielectric-dependent PBE0, 6 runs (99 atoms): 268 to 713 s each on 16 vCPUs (AMD EPYC, Intel Xeon).", "melt and quench of the insulator on the channel with PET-MAD, 10 runs (276 atoms): 581 to 1,395 s each on 16 vCPUs (AMD EPYC, Intel Xeon).", "r²SCAN relaxation of the stack in our DFT code, 10 runs (366 atoms): 501 to 1,278 s each on 16 vCPUs (AMD EPYC, Intel Xeon)."]}